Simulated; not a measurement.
{"formula": "SrCa2MgF8", "space_group": "P2/m", "property": "lattice thermal conductivity", "of": {"temperature_K": 300}, "method": {"name": "harmonic phonons by finite displacements in r²SCAN", "program": "Our DFT code for the forces and phonopy 4.13 for the interpolation, with our own scripts for the force constants and sums", "known_error": "In our tests of r²SCAN, 11 of 136 crystals with a measured structure had an imaginary mode, and in 7 crystals whose lowest mode was at 20i to 73i cm⁻¹, VASP's lay within 9 cm⁻¹ of it."}, "notes": ["Wavevectors q are in the reciprocal axes of the conventional cell.", "The remaining notes are on the crystal's structure and ground state.", "The gap of a halide in r²SCAN is typically 25 to 35% too narrow, by our tests."], "caution": "Some of these results are doubtful; see the notes after them.", "values": {"conductivity_W_per_m_K": null}, "structure": {"cell": {"a": 3.954, "b": 7.514, "c": 5.381, "beta": 94.02}, "sites": [["Sr", "1a", 0, 0, 0], ["Ca", "2l", 0.5, 0.2653, 0.5], ["Mg", "1b", 0, 0.5, 0], ["F", "2m", 0.4894, 0, 0.7348], ["F", "2n", 0.4453, 0.5, 0.2298], ["F", "4o", 0.0318, 0.2783, 0.7549]], "relaxed_in": "r²SCAN", "starting_structure": "a calculated one from the Alexandria database"}, "ground_state": {"method": "r²SCAN", "program": "our DFT code", "energy_above_hull_meV_per_atom": 81, "magnetic_order": "none"}, "notes_on_the_results": {"notes": ["No conductivity was calculated, since the Boltzmann equation needs every phonon to be real.", "There are imaginary modes at 5 of the 10 wavevectors that were calculated. The lowest calculated mode is 87i cm⁻¹ at q = (1/2, 0, 0). It has 70% of its kinetic energy on F and 28% on Mg. Mg moves furthest. So the crystal would distort at 0 K, unless zero-point motion prevents it. Heat can make such a structure stable, which harmonic phonons can't show."]}, "run_times": {"this_property": ["Our DFT code, r²SCAN single point, 27 runs (12 atoms, 96 k-points): 11 to 39 s each on 4 vCPUs, summing to 7.3 min.", "Our DFT code, r²SCAN single point, 111 runs: from 5 s (24 atoms, 48 k-points) to 54 s (48 atoms, 24 k-points) on 16 vCPUs, summing to 26 min.", "Our DFT code, r²SCAN DFPT permittivity and Born charges with their ground state (12 atoms, 60 k-points, further k-points of its own for the field's response): 7 s on 16 vCPUs (AMD EPYC).", "phonopy, phonon spectrum and thermal properties from given force constants (12 atoms): 4 s on 4 vCPUs (AMD EPYC).", "phonopy, phonon density of states from given force constants (12 atoms): 2 s on 4 vCPUs (AMD EPYC).", "Together these used 7.5 vCPU-hours."]}}